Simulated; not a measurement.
{"formula": "SrCu2O3", "space_group": "Cmmm", "property": "barrier to an ion's migration", "of": {"ion": "Sr", "charge": 2, "mechanism": "vacancy", "path": "the easiest that leads in all three directions"}, "method": {"name": "r²SCAN in a supercell, on paths from nudged elastic bands in the learned potential PET-OMat", "program": "The DFT code, with UPET 0.3.1 and ASE 3.30 for the paths", "known_error": ""}, "notes": ["The barrier is the least energy, above the lowest form of one isolated vacancy, at which the hops that were found join into one network in three directions. The energy to make the vacancy, its binding to other defects, and zero-point motion are left out.", "The supercell has 96 atoms and repeats every 10.5 Å, with the crystal's lattice held. The vacancy is made by removing Sr²⁺, against a uniform background charge, so no polaron goes with it.", "The potential's own figures and the size corrections come from structures that the learned potential PET-OMat relaxed and DFT didn't. The potential was trained on PBE, and has no notion of charge.", "Each energy has its own size correction, for the strain between the defect and its periodic copies, which the potential finds in a cell of 288 atoms. By a sum over point charges, the charge's interaction with its copies makes the barrier too high by about 2.0 eV divided by the static permittivity, which wasn't calculated.", "The search follows a limited number of forms and hops, and can miss a lower path.", "Fixed settings of the search for hops, unless a run says otherwise: BFGS relaxes the defect's forms to 0.015 eV/Å or for 150 steps, whichever comes first. Each hop is first relaxed halfway along, in up to 5 of the roomiest ways past the atoms in between. Only hops that may bear on a barrier, and a few more, get a band, by one of those ways. Another way gets one only if its middle lies below that band's top, so a lower way can be missed. A band starts with 5 to 9 images between its ends, and has springs of 1 eV/Å² and the improved tangent. FIRE moves it to 0.3 eV/Å or for 25 steps, and then, with its top image climbing and looser limits for the others, to 0.04 eV/Å or for 80 steps. A band that passes a resting place is split there. A top image that hasn't settled is then moved on its own, by BFGS. A hop is given up if its ends relax to other places, if over 0.12 eV/Å is left on its top image, or if an atom jumps over 2.2 Å between images. In a larger cell BFGS relaxes each form and saddle to 0.01 eV/Å or for 110 steps, with a saddle kept from moving along its unstable mode, or along its band if none is found. It counts as lost there if its fastest atom's distance to one of its 4 nearest neighbours changes by over 0.3 Å. Any band still running 120 minutes into the search is stopped, and so is any relaxation at 180 minutes.", "Fixed settings of the denser bands in PET-OMat: up to 12 hops that still have no saddle, and may decide the easiest path or the barrier that was asked for, get such bands from two starts, and keep the lower. Those have 7 to 35 images between their ends, whatever number the run has set, and springs of 5 eV/Å². FIRE moves them whole for up to 250 steps, and only then do their top images climb, by BFGS. They are given up 220 minutes into the search, and in this potential the search's other two limits on time are 180 minutes longer than usual.", "Fixed settings of DFT's correction of a hop: it takes up to 10 quasi-Newton steps, which start from the potential's force constants and move no atom over 0.2 Å. They end once the next is predicted to change the energy by under 0.02 eV, or 0.06 after the last that is allowed, and that change is added. A saddle whose first forces reach 0.15 eV/Å (rms) is also tested by a step off it, if any step is left.", "The remaining notes are on the crystal's structure and ground state.", "The measured crystal that matches it was made under high pressure, and may be only metastable at normal pressure.", "r²SCAN can choose the wrong magnetic order, or give one to a crystal that really has none."], "caution": "Some of these results are doubtful; see the notes after them.", "values": {"barrier_in_all_three_directions_eV": 3.74, "hops_calculated_in_DFT": [{"between": "two Sr sites", "length_Å": 3.5, "direction": "along c", "saddle_above_the_lowest_form_eV": 2.72}, {"between": "two Sr sites", "length_Å": 6.09, "direction": "along ⟨110⟩", "saddle_above_the_lowest_form_eV": 3.74}], "neighbours_of_the_moving_ion": {"at_the_limiting_saddle": "4 O at 2.48 Å and 4 Cu at 2.72 Å", "nearest_other_atom_there": "O at 3.57 Å", "nearest_O_there_had_they_not_moved": "2.21 Å", "nearest_O_when_it_is_on_its_lattice_site": "8 at 2.63 Å"}, "size_correction_in_the_barrier_eV": -0.01, "by_the_learned_potential_alone": {"barrier_in_all_three_directions_eV": 3.24, "energies_along_the_limiting_hop_without_size_correction_eV": [0.0, 0.38, 1.36, 2.45, 2.96, 3.24, 2.98, 2.48, 1.39, 0.37, 0.0], "limiting_hop_bows_by_Å": 0.3}}, "structure": {"cell": {"a": 3.919, "b": 11.526, "c": 3.505}, "sites": [["Sr", "2a", 0, 0, 0], ["Cu", "4j", 0, 0.3347, 0.5], ["O", "2c", 0.5, 0, 0.5], ["O", "4j", 0, 0.1703, 0.5]], "relaxed_in": "r²SCAN", "starting_structure": "a calculated one from the Materials Project"}, "ground_state": {"method": "r²SCAN", "program": "dft", "energy_above_hull_meV_per_atom": 8, "magnetic_order": "antiferromagnetic"}, "notes_on_the_results": {"notes": ["The search tries no hop longer than 6.3 Å, and the 3.74 eV hop is nearly that long, so it may have missed a lower path.", "The supercell's net moment is 0.0 μB with the vacancy at rest, and 0.0 at the saddle. Each was started from one pattern of spins, and other states of the spins or orbitals, which weren't searched, could shift the barrier.", "On the potential's vacancy and saddle, r²SCAN found forces of 0.19 eV/Å (rms). Relaxing them in r²SCAN moved atoms by up to 0.07 Å. That took 2 steps for the vacancy and 2 steps for the saddle.", "Of 4 candidate hops, the potential has a finished band for 3. With no correction for the cell's size, it has the limiting hop's top at 3.24 eV. The lowest hop that this calculation left to the potential is one of 3.92 Å along a, with its top at 2.27 eV. Those with no finished band include one of 5.26 Å along ⟨101⟩, whose roughly relaxed middle lies at 4.83 eV.", "The easiest path, which crosses the crystal along a, takes 2.46 eV, by a calculation that rests partly on structures which only the potential relaxed.", "The potential's own barrier is rough, as any over 3 eV is, since a potential learns few cells that are so squeezed. To the potential this lattice is squeezed, with a mean pressure of 3.7 GPa, which can shift its own values. PET-OMat takes no spins as input, and learned mostly from parallel ones.", "In the supercell the potential has 2.27 eV for the saddle that limits its own easiest path, and on the same structures, with no atom moved, a second potential, MACE-MPA-0, has 1.92 eV.", "The remaining notes are on the crystal's structure and ground state.", "The crystal's relaxation began in space group Pmmn with 12 atoms in the primitive cell, and ended within 0.03 Å of the higher symmetry of space group Cmmm.", "Without a U, the gap in r²SCAN of a compound with moments on an open d shell can be several times too narrow."]}, "run_times": {"this_property": ["The learned potential PET-OMat, relaxations and nudged elastic bands for a vacancy's hops, then single points of the smaller cell in MACE-MPA-0 (95 atoms, at least 3 paths, minima and saddles relaxed again with 287 atoms): 3.5 min on 16 vCPUs (AMD EPYC).", "The learned potential PET-OMat, finite-difference Hessian to precondition DFT's steps, 3 runs (95 atoms): 61 to 62 s each on 4 vCPUs (AMD EPYC), summing to 3.1 min.", "r²SCAN single point, 10 runs (95 atoms, 1 k-point, spin-polarised, charged cell): 23 to 28 s each on 16 vCPUs (AMD EPYC), summing to 4.2 min.", "Together these used 2.3 vCPU-hours."]}}